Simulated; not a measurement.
{"formula": "TmAu3Al7", "space_group": "R-3c", "property": "Mössbauer parameters", "of": {"nucleus": "197Au"}, "method": {"name": "r²SCAN", "program": "our DFT code", "known_error": "Those of linear gold(I) were 11 to 38% too small, and those of square-planar gold(III) up to 1.9 mm/s off, most of all where the measured one is near zero."}, "notes": ["Spin–orbit coupling is left out, which can move the gradients at and beside Au. In our tests it moved some heavy elements' by next to nothing, and Bi's in Bi₂Se₃ by over half.", "Where the asymmetry is near 1, the signs and Vzz's axis say little.", "The line was fitted to shifts from −1.47 to +2.45 mm/s, so one outside that range may be further off.", "The remaining notes are on the crystal's structure and ground state.", "Tm is calculated as trivalent, with its 4f electrons held in the core, so their moment and levels are left out. Its PAW file is pslibrary's, regenerated with an added f projector that was set by agreement with VASP.", "The ground state's values with spin–orbit coupling are our DFT code's without it, plus the changes that VASP finds in r²SCAN, since our DFT code can't add it with our PAW files that hold 4f electrons in the core."], "values": {"sites": {"Au": {"isomer_shift_mm_per_s": null, "quadrupole_splitting_mm_per_s": -0.7, "Vzz_1e21_V_per_m2": -5.97, "asymmetry": 0.83, "Vzz_axis": "along c"}}}, "structure": {"cell": {"a": 8.026, "c": 20.908}, "sites": [["Tm", "6b", 0, 0, 0], ["Au", "18e", 0.3261, 0, 0.25], ["Al", "6a", 0, 0, 0.25], ["Al", "36f", 0.0099, 0.2052, 0.1372]], "relaxed_in": "r²SCAN", "starting_structure": "a measured one from the Crystallography Open Database"}, "ground_state": {"method": "r²SCAN", "program": "our DFT code", "energy_above_hull_meV_per_atom": 0, "magnetic_order_without_4f_moments": "none"}, "notes_on_the_results": {"notes": ["The parameters are for atoms at rest. Velocities are for the γ ray of 77.3 keV. The splitting has the sign of eQVzz, for the ground level's tabulated quadrupole moment Q of +547 mb (Stone, IAEA, INDC(NDS)-0833, 2021).", "At Au the isomer shift comes out as +4.72 mm/s.", "At Au, a coarser mesh of k-points changes the quadrupole splitting by 0.05 mm/s.", "By Löwdin's projections in our DFT code, Au's d orbitals hold 9.48 electrons, and dxy + dx²−y² − (dxz + dyz)/2 − dz² is +0.01, with z along the axis of Vzz. These counts move charge from anions to cations, so they compare only between sites with like neighbours, and to about 0.03 electron. A positive imbalance makes Vzz more positive, but uneven p orbitals, which aren't counted, often outweigh it.", "The isomer shift is against a source in Pt, from the density at the nucleus by a straight line that is fitted to the measured shifts of 12 sites. It misses those by nearly a fifth of their range, so the shift isn't given as a value. Any hyperfine field from the 4f moments of Tm is left out."]}, "run_times": {"this_property": ["Our DFT code, r²SCAN single point with electric field gradients (22 atoms, 8×8×8 k-mesh): 2.9 min on 4 vCPUs (Intel Xeon).", "Our DFT code, r²SCAN single point with electric field gradients on a coarser k-mesh as a check (22 atoms, 6×6×6 k-mesh): 23 s on 4 vCPUs (Intel Xeon).", "Our DFT code, r²SCAN single point (22 atoms, 6×6×6 k-mesh): 15 s on 16 vCPUs (AMD EPYC).", "Together these used 17 vCPU-minutes."]}}